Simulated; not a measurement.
{"formula": "Mn2Pt9Au", "space_group": "P4/mmm", "property": "magnetic ground state among collinear orders", "method": {"name": "r²SCAN", "program": "dft", "known_error": "On metals of V to Ni other than oxides and halides in our tests, it told rightly whether a magnet has a net moment or is an antiferromagnet in 82 of 96, made strong magnets' net moments 14% too large on average, and gave moments to 13 of 22 that have no magnetic order. Its competing phases and elements may have used any of our builds. Put on one zero, their energies agreed within 0.13 meV per atom in nine of ten, but about one magnetic run in fifty ended in another state."}, "notes": ["The moments are spins alone, and a site's is that within a sphere whose radius is about 0.4 of its atom's shortest bond.", "A label such as Pt1 counts that element's sites, in the structure's order.", "The values with spin–orbit coupling rest on a further run, with no atom moved and the spins started along c. All the others leave it out.", "The polarisation is averaged over about 0.1 eV.", "Moments that are too large can reverse the polarisation's sign, as they do in iron.", "In our tests r²SCAN made most magnetic metals' net moments too large, a few by over half. A weak moment can be several times too large, and even a large one may not be real."], "caution": "Some of these results are doubtful; see the notes after them.", "values": {"magnetic_order": "ferromagnetic", "kind_of_order_is_decided_in_this_method": false, "net_moment_μB_per_formula_unit": 9.59, "magnetisation_T": 0.61, "site_moments_μB": {"Mn": 4.06, "Pt1": 0.14, "Pt2": 0.22, "Pt3": 0.2, "Pt4": 0.13}, "spin_polarisation_at_fermi_level_percent": 2, "with_spin_orbit": {"sizes_of_spin_moments_μB": {"Mn": 4.04, "Pt": 0.13}, "net_spin_moment_μB_per_formula_unit": 9.24}, "without_it_on_the_same_k_points": {"sizes_of_spin_moments_μB": {"Mn": 4.06, "Pt": {"from": 0.08, "to": 0.18}}, "net_spin_moment_μB_per_formula_unit": 9.17}, "list_of_orders": [{"order": "spins opposed in none of the Mn–Mn pairs at 3.92 Å, none at 3.94 Å and all at 7.97 Å", "energy_meV_per_magnetic_atom": -3.2}, {"order": "parallel spins", "energy_meV_per_magnetic_atom": 0}, {"order": "spins opposed in none of the Mn–Mn pairs at 3.92 Å, all at 3.94 Å and none at 7.97 Å", "energy_meV_per_magnetic_atom": 1.7}, {"order": "spins opposed in 1/4 of the Mn–Mn pairs at 3.92 Å, none at 3.94 Å and none at 7.97 Å", "energy_meV_per_magnetic_atom": 12.6}, {"order": "spins opposed in all of the Mn–Mn pairs at 3.92 Å, none at 3.94 Å and none at 7.97 Å", "energy_meV_per_magnetic_atom": 69}]}, "structure": {"cell": {"a": 3.927, "c": 11.853}, "sites": [["Mn", "2g", 0, 0, 0.3344], ["Pt", "1c", 0.5, 0.5, 0], ["Pt", "2e", 0, 0.5, 0.5], ["Pt", "2h", 0.5, 0.5, 0.3372], ["Pt", "4i", 0, 0.5, 0.1741], ["Au", "1a", 0, 0, 0]], "relaxed_in": "r²SCAN", "starting_structure": "a calculated one from the Alexandria database"}, "ground_state": {"method": "r²SCAN", "program": "dft", "energy_above_hull_meV_per_atom": 22}, "notes_on_the_results": {"notes": ["By their coarse meshes of k-points, the list's energies can be several meV off.", "The magnetic order is undecided, since the lowest states are too close to rank with confidence. One of them has opposed spins and no net moment, and the values are for another.", "No state is clearly lower than this one, of those found from 13 collinear starts. The list's distances and energies, per Mn, are from rougher runs with fewer k-points, on the structure relaxed from parallel spins. With the two compared states relaxed and with the full k-points, the best other state lies 0.3 meV per Mn lower. That is so slight that parallel spins are shown by convention. The list leaves out further states, from +26 up."]}}